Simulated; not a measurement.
{"formula": "Mg2VWO6", "space_group": "P2_1/c", "property": "effective masses", "method": {"name": "r²SCAN+U without spin–orbit coupling or phonons, as the bare bands' conductivity masses, averaged over each edge's carriers at 300 K", "program": "The DFT code and BoltzTraP2 26.3.1"}, "notes": ["A carrier's mass is the harmonic mean over directions.", "The distance to the next band is the least at one k-point, among the states within 0.1 eV of the edge.", "Spin–orbit coupling on its heavy atoms can change the masses markedly.", "The moments are held in their order, which a real crystal may have lost at 300 K. Another order, even of nearly the same energy, can halve or double a heavy mass.", "These masses can depend strongly on the U, and with the same U two codes differed by a quarter in one of our tests. Real carriers in such a crystal may hop as small polarons, which are left out.", "Coordinates of k are in the reciprocal axes of the conventional cell.", "The remaining notes are on the crystal's structure and ground state.", "The gap in r²SCAN+U may be too narrow, but a U on Mo or W can also open a gap in a crystal that is really a metal.", "The magnetic orders were compared without spin–orbit coupling, which is strong on W, and can change which is lowest.", "r²SCAN+U can choose the wrong magnetic order, or give one to a crystal that really has none."], "caution": "Some of these results are doubtful; see the notes after them.", "structure": {"cell": {"a": 5.155, "b": 5.27, "c": 9.129, "beta": 124.25}, "sites": [["Mg", "4e", 0.2483, 0.0469, 0.7471], ["V", "2a", 0, 0, 0], ["W", "2d", 0.5, 0, 0.5], ["O", "4e", 0.1083, 0.1841, 0.4338], ["O", "4e", 0.2689, 0.6914, 0.4332], ["O", "4e", 0.3754, 0.0725, 0.2508]], "relaxed_in": "r²SCAN+U (U = 1 eV on V and 3 eV on W)", "starting_structure": "a calculated one from the Alexandria database"}, "values": {"electron_mass_mₑ": 3.5, "electron_masses_by_direction_mₑ": {"along b": 2.2, "at 3° from a": 3.4, "at 3° from the normal to the ab plane": 10}, "electron_density_of_states_mass_mₑ": 3.4, "effective_density_of_conduction_states_at_300_K_per_cm3": 1.5e+20, "conduction_bottom_at": "Γ", "distance_to_the_next_conduction_band_of_its_spin_eV": 0.31, "hole_mass_mₑ": 3.3, "hole_masses_by_direction_mₑ": {"along b": 2.2, "at 4° from a": 2.8, "at 4° from the normal to the ab plane": 12}, "hole_density_of_states_mass_mₑ": 7.1, "effective_density_of_valence_states_at_300_K_per_cm3": 4.7e+20, "valence_top_at": "near k = (0.28, 0.33, −0.73)", "distance_to_the_next_valence_band_of_its_spin_eV": 0.07}, "ground_state": {"method": "r²SCAN+U", "program": "dft", "energy_above_hull_meV_per_atom": 94, "magnetic_order": "antiferromagnetic"}, "notes_on_the_results": {"notes": ["HSE06 puts the valence top at zone-boundary point k = (0, 0.5, 0), so the holes' masses may differ from these.", "The remaining notes are on the crystal's structure and ground state.", "Another structure of this formula, one from the Materials Project in space group R3, lies 17 meV per atom below the crystal.", "The lowest calculated mixture of competing phases rests on the fitted energy of W, with which that metal's compounds are usually off by 0.1 eV for each of its atoms, and seldom by over 0.3. Alloys and other metal-rich compounds of W are left out in r²SCAN+U, and one of them might lower the mixture."], "on_the_method": {"known_error": "We have no test on magnets or on bands as narrow as its electrons' and holes', whose masses depend strongly on the functional and the U, and whose real carriers often hop as small polarons."}}, "run_times": {"this_property": ["r²SCAN+U single point with band energies, 6 runs (20 atoms, 200 k-points, spin-polarised): from 21 s (bands at 1 k-point) to 49 s (bands at 320 k-points) on 16 vCPUs, summing to 3.8 min.", "BoltzTraP2, band interpolation and Boltzmann transport (20 atoms, 10 bands, 640 irreducible k-points): 10 s on 4 vCPUs (AMD EPYC).", "Together these used 62 vCPU-minutes."]}}